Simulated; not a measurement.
{"formula": "RbPbScCl6", "space_group": "P-31c", "property": "electric field gradients and quadrupole couplings", "method": {"name": "r²SCAN+rVV10", "program": "dft", "known_error": "In our tests on 74 crystals, 83 quadrupole couplings of various elements lay typically 10% from the measured ones, and within 25% four times in five, though small ones can be far off."}, "notes": ["The gradients are for atoms at rest. Vzz is the tensor's principal value of largest size. A coupling is the size of eQVzz/h, for the isotope's tabulated quadrupole moment Q (Stone, IAEA, INDC(NDS)-0833, 2021).", "Spin–orbit coupling is left out, which can move the gradients at and beside Pb. In our tests it moved some heavy elements' by next to nothing, and Bi's in Bi₂Se₃ by over half.", "We haven't compared a gradient at Pb with measurement, so the known error doesn't cover it.", "The remaining notes are on the crystal's structure and ground state.", "The gap of a halide in r²SCAN+rVV10 is typically 25 to 35% too narrow, by our tests.", "With spin–orbit coupling a gap in r²SCAN+rVV10 is usually too narrow, so it needn't be nearer the real one than the gap without."], "structure": {"cell": {"a": 7.131, "c": 13.092}, "sites": [["Rb", "2b", 0, 0, 0], ["Pb", "2c", "1/3", "2/3", 0.25], ["Sc", "2d", "2/3", "1/3", 0.25], ["Cl", "12i", 0.0404, 0.3928, 0.6383]], "relaxed_in": "r²SCAN+rVV10", "starting_structure": "a calculated one from the Alexandria database"}, "values": {"sites": {"Rb": {"Vzz_1e21_V_per_m2": 0.103, "asymmetry": 0.0, "isotope": "87Rb", "quadrupole_coupling_size_MHz": 0.333, "highest_NQR_line_MHz": 0.167}, "Pb": {"Vzz_1e21_V_per_m2": 6.89, "asymmetry": 0.0}, "Sc": {"Vzz_1e21_V_per_m2": -0.176, "asymmetry": 0.0, "isotope": "45Sc", "quadrupole_coupling_size_MHz": 0.936, "highest_NQR_line_MHz": 0.201}, "Cl": {"Vzz_1e21_V_per_m2": -5.13, "asymmetry": 0.61, "Vzz_axis": "at 88° to its shortest bond (to Sc)", "isotope": "35Cl", "quadrupole_coupling_size_MHz": 10.1, "highest_NQR_line_MHz": 5.37}}}, "ground_state": {"method": "r²SCAN+rVV10", "program": "dft", "energy_above_hull_meV_per_atom": 46, "magnetic_order": "none"}, "notes_on_the_results": {"notes": ["By Löwdin's projections, Cl's p orbital along the axis of Vzz holds 1.91 electrons, and the two across it 1.81 each on average. These counts move charge from anions to cations, so they compare only between sites with like neighbours, and to about 0.03 electron. In our tests an imbalance of under 0.2 electron followed the gradient poorly."]}, "run_times": {"this_property": ["r²SCAN+rVV10 single point with electric field gradients (18 atoms, 75 k-points): 13 s on 16 vCPUs (Intel Xeon).", "r²SCAN+rVV10 single point (18 atoms, 75 k-points): 16 s on 16 vCPUs (Intel Xeon).", "Together these used 7.7 vCPU-minutes."]}}